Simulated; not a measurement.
{"formula": "Mg2InGa8", "space_group": "P4/mmm", "property": "plasma frequency and Fermi velocity", "method": {"name": "r²SCAN", "program": "The DFT code and BoltzTraP2 26.3.1", "known_error": "In our tests on 28 metals, its plasma frequencies missed the measured ones by 13% in the median and were mostly too high, most of all in the magnets Fe and FeSn, at 1.7 and 2.6 times the measured."}, "notes": ["BoltzTraP2 interpolated the bands from 1598 irreducible k-points. The sums over the Fermi surface are at 300 K, without spin–orbit coupling. The plasma frequency is Drude's, unscreened. All electrons are taken to have one mean free path λ, which isn't calculated. Correlations that make electrons heavier are left out."], "structure": {"cell": {"a": 4.078, "c": 12.697}, "sites": [["Mg", "2g", 0, 0, 0.3369], ["In", "1a", 0, 0, 0], ["Ga", "2e", 0, 0.5, 0.5], ["Ga", "2h", 0.5, 0.5, 0.327], ["Ga", "4i", 0, 0.5, 0.1684]], "relaxed_in": "r²SCAN", "starting_structure": "a calculated one from the Alexandria database"}, "values": {"plasma_frequency_eV": 7.73, "rms_fermi_velocity_1e5_m_per_s": 11.6, "resistivity_times_mean_free_path_1e-16_ohm_m2": 10.0, "lowest_plasma_frequency_eV": 6.85, "highest_plasma_frequency_eV": 8.13, "resistivity_times_mean_free_path_along_best_axis_1e-16_ohm_m2": 9.27, "resistivity_times_mean_free_path_along_worst_axis_1e-16_ohm_m2": 12.0}, "ground_state": {"method": "r²SCAN", "program": "dft", "energy_above_hull_meV_per_atom": 92, "magnetic_order": "none"}, "notes_on_the_results": {"notes": ["The plasma frequency is 8.13 eV in the ab plane and 6.85 along c, with a root mean square of 7.73. On their own k-mesh, these sums have 0.32 states per eV and atom at the Fermi level.", "The resistivity times λ is 9.27 × 10⁻¹⁶ Ω m² in the ab plane and 12.0 along c, with a harmonic mean of 10.0."]}, "run_times": {"this_property": ["r²SCAN single point with band energies (11 atoms, 196 k-points, bands at 50 k-points): 18 s on 4 vCPUs (AMD EPYC).", "r²SCAN single point with band energies, 8 runs (11 atoms, 196 k-points): from 9 s (bands at 110 k-points) to 39 s (bands at 1,598 k-points) on 16 vCPUs (AMD EPYC), summing to 2.8 min.", "BoltzTraP2, band interpolation and Boltzmann transport, 5 runs (11 atoms, 10 bands): from 18 s (50 irreducible k-points) to 32 s (1,598 irreducible k-points) on 4 vCPUs (Intel Xeon), summing to 1.8 min.", "Together these used 53 vCPU-minutes."]}}